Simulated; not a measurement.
{"formula": "MnPd3", "space_group": "I4/mmm", "property": "thermal expansion", "method": {"name": "the quasi-harmonic approximation to first order (Grüneisen's relation), by finite displacements in r²SCAN", "program": "The DFT code for the forces and stresses, with our own scripts for the phonons and their sums", "known_error": "In our test of r²SCAN on 24 metals, mostly elements, which left out unsettled results, the mean coefficient near 300 K was typically 10% from the measured one, and nine in ten were within 27%."}, "notes": ["Wavevectors q are in the reciprocal axes of the conventional cell.", "The remaining notes are on the crystal's structure and ground state.", "r²SCAN can give a metal moments that are too large, or that the real one lacks, and can choose the wrong order."], "structure": {"cell": {"a": 3.897, "c": 15.654}, "sites": [["Mn", "4e", 0, 0, 0.1243], ["Pd", "4c", 0, 0.5, 0], ["Pd", "4d", 0, 0.5, 0.25], ["Pd", "4e", 0, 0, 0.3749]], "relaxed_in": "r²SCAN", "starting_structure": "a measured one from the Crystallography Open Database"}, "values": {"mean_linear_expansion_at_300_K_1e-6_per_K": null}, "ground_state": {"method": "r²SCAN", "program": "dft", "energy_above_hull_meV_per_atom": 0, "magnetic_order": "antiferromagnetic"}, "notes_on_the_results": {"notes": ["The expansion isn't settled, since its modes vary too much over the zone: a set of wavevectors and a finer one give mean linear coefficients of 13.3 and 13.1 × 10⁻⁶/K, and differ by up to 3.5 along an axis. The numbers that follow may be far off, and aren't counted as results. The phonons are frozen waves at 4 special wavevectors, in supercells of up to 48 atoms, with the crystal pulled and pushed by up to 0.8%. As a check, a set that samples the zone more coarsely (2 special wavevectors, in supercells of up to 32 atoms) gives a mean coefficient of 13.3 × 10⁻⁶/K and a mean Grüneisen parameter of 2.32. Along an axis the two sets' coefficients differ by up to 3.5 × 10⁻⁶/K. Both sets were chosen by the learned potential PET-OMat, which gives 15.1 × 10⁻⁶/K for the mean coefficient, on a structure that the potential relaxed and DFT didn't.", "At 300 K the mean linear coefficient is 13.1 × 10⁻⁶/K: 13.0 across c and 13.4 along c. The mean coefficient is 9.4 at 100 K, 12.4 at 200 K, 13.4 at 400 K, 13.5 at 500 K, 13.7 at 700 K, 13.8 at 1000 K and 13.9 at 1300 K, and averages 13.6 from 300 to 1000 K. The modes and the stiffness are kept as at 0 K, so above 300 K a real crystal's coefficient usually rises further than these do.", "At 300 K the coefficient is the mean Grüneisen parameter, 2.29, times the heat capacity, 2.71 J/(K cm³), over three times the bulk modulus, 157.7 GPa by Reuss's bound, all at the volume that zero-point motion gives at 0 K. The first two multiply to the thermal pressure coefficient, by which the pressure rises at fixed volume: 6.20 MPa/K. The full quasi-harmonic approximation, which lets the crystal soften as it swells, gives 14.4 × 10⁻⁶/K, which is no surer. Here the full approximation takes each frequency as a straight line in the strain. In our test on seven cubic crystals, a fifth to a third of its rise over the first-order value came from that simplification.", "The lowest third of the modes, at 95 cm⁻¹ on average and with 90% of their kinetic energy on Pd, have a Grüneisen parameter of 2.15, and add 4.1 × 10⁻⁶/K to the mean coefficient. For the middle third (145 cm⁻¹, 75% on Pd) those are 2.34 and 4.4, and for the highest (195 cm⁻¹, 60% on Pd) 2.50 and 4.5. In the coarser set of wavevectors the parameters differ from these by up to 0.08, and the frequencies by up to 4%. The electrons add 0.1 × 10⁻⁶/K to the mean coefficient. No mode at these wavevectors has a negative Grüneisen parameter.", "If the cell were held, the thermal pressure would grow by 6.20 across c and 6.21 along c, in MPa/K. The compliances that turn that into strain, at the volume of 0 K, are S₁₁ + S₁₂ = 6.40, S₁₃ = −4.30 and S₃₃ = 10.7 per TPa.", "Zero-point motion changes the static crystal's volume by +0.43%, and warming to 300 K by a further +0.85%, which makes 15.05 Å³ per atom. That takes the bulk modulus from the static crystal's 161.0 GPa to 151.2. The heat capacity at 300 K is 24.4 J/(K·mol of atoms) at constant volume, and 25.1 at constant pressure. Of each, 0.5 is the electrons'.", "The calculated modes' frequencies follow, in cm⁻¹ at the volume of 0 K, with each one's Grüneisen parameter under an even pressure in brackets. At the zone-boundary point q = (0, 0, 1), which stands for 11.1% of the zone: 2 × 57 (2.19), 2 × 59 (2.15), 88 (2.41), 89 (2.32), 128 (2.43), 2 × 132 (2.45), 2 × 132 (2.23), 138 (2.26), 2 × 154 (2.42), 161 (2.37), 168 (2.28), 2 × 180 (2.51), 2 × 187 (2.44), 202 (2.54), 203 (2.47), 2 × 212 (2.51). At q = (1/3, 0, 2/3), which stands for 44.4% of the zone: 64 (1.96), 67 (1.88), 84 (2.24), 104 (2.31), 105 (2.12), 117 (2.22), 124 (2.30), 125 (2.35), 128 (2.31), 135 (2.28), 140 (2.30), 146 (2.50), 158 (2.29), 159 (2.40), 162 (2.45), 171 (2.38), 174 (2.44), 181 (2.38), 188 (2.52), 192 (2.55), 193 (2.48), 197 (2.51), 198 (2.49), 202 (2.43). At q = (1/3, 1/3, 1/3), which stands for 22.2% of the zone: 67 (1.87), 81 (1.93), 85 (2.00), 95 (2.11), 98 (2.31), 104 (2.12), 119 (2.27), 119 (2.22), 124 (2.23), 127 (2.26), 131 (2.35), 131 (2.26), 134 (2.27), 140 (2.25), 156 (2.28), 168 (2.43), 181 (2.36), 193 (2.54), 195 (2.59), 200 (2.53), 202 (2.62), 202 (2.55), 208 (2.55), 220 (2.44). At q = (1/3, 1/3, 1), which stands for 22.2% of the zone: 72 (1.89), 75 (2.00), 2 × 82 (2.13), 94 (2.13), 106 (2.10), 121 (2.28), 124 (2.23), 124 (2.29), 128 (2.21), 132 (2.28), 134 (2.26), 135 (2.47), 148 (2.36), 153 (2.30), 167 (2.33), 186 (2.47), 189 (2.44), 190 (2.56), 196 (2.52), 203 (2.58), 204 (2.64), 205 (2.56), 221 (2.46).", "In DFT the crystal has no imaginary mode at the wavevectors that were calculated for these numbers, near the volume that zero-point motion gives it. The electrons are smeared by 0.25 eV, which can hide an instability that comes from states near the Fermi level. The crystal is stable throughout the zone in the learned potential PET-OMat, on a structure that the potential relaxed and DFT didn't. In a metal the axes are much less sure than their mean. Left out are defects, melting and other changes of phase, and any anharmonicity beyond the modes' shift with strain. The spins are held in their order of 0 K at every temperature, so the change of volume as that order is lost, as in Invar, is left out too, as is their heat capacity. Heat's excitation of an ion's low-lying d or f levels isn't calculated, so where such levels are unequally filled the axes can be far off.", "A separate calculation of its harmonic spectrum, by frozen waves, found no imaginary mode at its own wavevectors."]}, "run_times": {"this_property": ["The learned potential PET-OMat, relaxation, and quasi-harmonic phonons in supercells (8-atom unit cell): 2.0 min on 4 vCPUs (AMD EPYC).", "r²SCAN single point, 130 runs (spin-polarised): from 25 s (16 atoms, 392 k-points) to 5.7 min (48 atoms, 40 k-points, 530 eV cutoff) on 16 vCPUs (AMD EPYC), summing to 6.0 h.", "Together these used 97 vCPU-hours."]}}